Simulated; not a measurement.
{"material": "Ta₅As₄ on Si(111)", "family": "metallic compounds on silicon and germanium", "design": {"semiconductor": "Si", "face": "(111)", "contact": "Ta5As4"}, "name": "Ta₅As₄ on Si(111)", "semiconductor": "Si", "semiconductor_face": "(111)", "contact": "Ta5As4", "contact_structure": "relaxed from COD 8104117", "contact_space_group": "I4/m", "spin": "none, so any magnetic order is left out", "terminating_element": null, "segregated_element": null, "method": "Periodic cells of alternating semiconductor and contact, each with two interfaces and its own orientation of the contact, which takes the strain. The learned potential PET-MAD chose each cell's endings and arrangement. Our DFT code then relaxed all but the semiconductor's middle in r²SCAN (PAW, 480 eV). A barrier joins r²SCAN's Fermi level to the bulk's HSE06 band edges through the electrostatic potential in that middle, with spin–orbit coupling in the valence edge. It and the interface energy are means of the cell's two interfaces. The interface energy is against the bulk semiconductor and the strained contact, whose strain energy is the learned potential's, at the chemical potentials given, which are in the middle of any range that is left free, and against the pure element for any added atoms. That with no reservoir has each cell at the potentials that favour it least, of those that the two crystals allow. A relaxation has settled once its forces are under 0.12 eV/Å and the next step promises under 0.03 eV, or once they are under 0.35 eV/Å and two steps have gained under 0.03 eV.", "check_against_measurements": {"summary": "This method failed its comparison with measurements on such contacts. Against published barriers of 12 compound contacts on Si and Ge, half of them sputtered nitrides and most with one reading, it was 0.30 eV off (root mean square). The difference between two contacts was 0.36 eV off, which is worse than the 0.26 eV of predicting none, and had the right sign in only 7 of 18 pairs that differ by 0.2 eV or more. Three of the nitrides, including the worst miss, had an amorphous layer at the interface, which the calculation lacks, but it fails without them too. SiGe and interface energies are unchecked. So these values are this method's, and aren't known to be a real contact's.", "properties": {}}, "notes": ["arsenic's chemical potential is against its layers as r²SCAN relaxed them, which lie much further apart than in grey arsenic", "every interface is clean and at 0 K; the search lets the outer 3 to 4 Å of each crystal mix, which for a reactive metal can take up most or all of the contact, as that may be only 11 Å thick", "the search is short and can miss the lowest arrangement, and the barriers have no image lowering or band bending", "the k-mesh is shifted to leave out the zone's centre, so states at a band's very edge aren't sampled; a negative barrier means that the Fermi level lies in the band, and its size is rough", "VASP supplied the band edges' small steps from the k-mesh to the true extrema, and the spin–orbit shift"], "electron_barrier_eV": 0.46, "hole_barrier_eV": 0.66, "hse06_band_gap_eV": 1.12, "interface_energy_J_per_m2": 1.31, "interface_energy_with_no_reservoir_J_per_m2": 1.79, "values_are": "means over the cells", "cells_without_a_result": 0, "barrier_standard_error_eV": 0.1, "barrier_standard_error_is": "from the 0.14 eV by which such a contact's cells usually scatter", "chemical_potentials_against_the_elements_eV": {"Si": 0.0, "Ta": -0.54, "As": -0.67}, "cells": [{"contact_face": "(100)", "contact_strains_percent": [-2.2, -3.4], "area_angstrom2": 64.1, "formula": "As21Si83Ta30", "electron_barrier_eV": 0.55, "hole_barrier_eV": 0.56, "interface_energy_J_per_m2": 1.33, "k_mesh": [4, 4, 1], "largest_force_eV_per_angstrom": 0.065, "relaxation_settled": true, "thickest_mixed_layer_angstrom": 0.3, "contact_atoms": 51, "contact_atoms_over_3.6_angstrom_from_the_semiconductors": 29, "structure_from_the_learned_potential": {"lattice_angstrom": [[0.0, 6.662, 0.0], [-9.616, -3.331, 0.0], [2.213, 3.021, 39.8]], "species": ["As", "As", "Ta", "Ta", "Ta", "Ta", "As", "As", "As", "As", "Ta", "Ta", "Ta", "Ta", "Si", "Si", "Ta", "Si", "Si", "Si", "Si", "Si", "Si", "Si", "Si", "Si", "Si", "Si", "Si", "Si", "Si", "Si", "Si", "Si", "Si", "Si", "Si", "Si", "Si", "Si", "Si", "Si", "Si", "Si", "Si", "Si", "Si", "Si", "Si", "Si", "Si", "Si", "Si", "Si", "Si", "Si", "Si", "Si", "Si", "Si", "Si", "Si", "Si", "Si", "Si", "Si", "Si", "Si", "Si", "Si", "Si", "Si", "Si", "Si", "Si", "Si", "Si", "Si", "Si", "Si", "Si", "Si", "Si", "Si", "Si", "Si", "Si", "Si", "Si", "Si", "Si", "Si", "Si", "Si", "Si", "Si", "Si", "Ta", "Si", "As", "Ta", "Ta", "Ta", "Ta", "As", "As", "As", "As", "Ta", "Ta", "Ta", "Ta", "As", "As", "Ta", "Ta", "As", "As", "Ta", "Ta", "Ta", "Ta", "As", "As", "As", "As", "Ta", "Ta", "Ta", "Ta", "As", "As", "Ta", "Ta"], "cartesian_positions_angstrom": [[-9.49, -1.849, -15.372], [-9.487, 1.486, -15.363], [-4.697, -0.172, -14.843], [-4.687, 3.14, -14.826], [-7.959, 3.159, -13.97], [-7.974, -0.18, -13.95], [-2.348, 3.17, -13.853], [-2.428, -0.168, -13.824], [-6.025, -1.832, -13.409], [-6.018, 1.47, -13.319], [-0.663, 1.431, -12.807], [-0.647, 4.888, -12.782], [-3.751, 4.766, -12.202], [-3.709, 1.602, -12.183], [-7.88, 2.087, -11.561], [-9.042, -0.188, -11.445], [-7.34, -2.034, -11.315], [-2.166, -0.165, -11.149], [-1.959, 3.215, -10.913], [-5.253, 3.14, -10.656], [-9.549, -3.272, -10.578], [-4.762, -0.162, -10.508], [-7.091, 0.319, -10.226], [-1.914, 3.302, -8.44], [-5.703, 3.312, -8.322], [-3.929, -0.054, -8.279], [-0.029, 0.008, -8.226], [-7.685, 0.054, -8.034], [-1.978, 1.116, -7.521], [-3.805, 4.408, -7.489], [-7.661, -2.242, -7.487], [-0.068, 4.436, -7.471], [-5.74, 1.142, -7.385], [-7.693, -2.221, -5.104], [-3.846, 4.442, -5.104], [-5.77, 1.11, -5.104], [0.0, 4.442, -5.104], [-1.923, 1.11, -5.104], [-5.77, -1.11, -4.318], [-1.923, 5.552, -4.318], [-3.846, 2.221, -4.318], [-7.693, 2.221, -4.318], [0.0, 2.221, -4.318], [-5.77, -1.11, -1.963], [-1.923, 5.552, -1.963], [-3.846, 2.221, -1.963], [-7.693, 2.221, -1.963], [0.0, 2.221, -1.963], [-3.846, 0.0, -1.178], [0.0, 6.662, -1.178], [-1.923, 3.331, -1.178], [-5.77, 3.331, -1.178], [-7.693, 0.0, -1.178], [-3.846, 0.0, 1.178], [0.0, 6.662, 1.178], [-1.923, 3.331, 1.178], [-5.77, 3.331, 1.178], [-7.693, 0.0, 1.178], [-1.923, 1.11, 1.963], [-7.693, -2.221, 1.963], [0.0, 4.442, 1.963], [-3.846, 4.442, 1.963], [-5.77, 1.11, 1.963], [-1.923, 1.11, 4.318], [-7.693, -2.221, 4.318], [0.0, 4.442, 4.318], [-3.846, 4.442, 4.318], [-5.77, 1.11, 4.318], [0.0, 2.221, 5.104], [-5.77, -1.11, 5.104], [-7.693, 2.221, 5.104], [-1.923, 5.552, 5.104], [-3.846, 2.221, 5.104], [-1.911, 5.57, 7.442], [-3.854, 2.233, 7.456], [-7.69, 2.173, 7.461], [-5.803, -1.121, 7.464], [-9.615, -1.103, 7.491], [-3.86, -0.008, 8.17], [-9.579, 3.318, 8.228], [-5.798, 3.315, 8.233], [-1.937, 3.369, 8.239], [-7.699, -0.022, 8.369], [-3.877, -0.008, 10.489], [-5.848, 3.296, 10.582], [-0.016, 0.032, 10.594], [-2.021, 3.426, 10.597], [-7.688, -0.012, 10.805], [-1.967, 1.161, 11.17], [-4.01, 4.483, 11.369], [-0.067, 4.492, 11.475], [-5.647, 1.126, 11.465], [-7.711, -2.288, 11.573], [-1.49, 1.172, 13.402], [-1.226, 4.286, 13.644], [-4.502, 4.472, 13.697], [-4.66, 1.156, 13.696], [-9.041, 2.801, 13.748], [-7.148, -2.112, 14.021], [-7.274, 1.019, 14.127], [-2.812, -0.534, 14.918], [-2.841, 2.793, 14.924], [-5.835, 2.821, 15.514], [-5.809, -0.536, 15.503], [-0.404, 2.835, 15.919], [-0.457, 6.176, 16.039], [-4.106, 1.141, 16.583], [-4.094, 4.464, 16.599], [-8.132, -2.156, 16.561], [-8.149, 1.185, 16.645], [-1.768, 1.197, 17.48], [-1.762, 4.477, 17.494], [-6.622, 2.844, 18.047], [-6.641, -0.5, 18.03], [-9.362, 2.85, 18.668], [-9.374, -0.494, 18.674], [-2.556, -0.493, 19.294], [-2.573, 2.835, 19.31], [-7.427, -2.156, 19.907], [-7.429, 1.172, 19.906], [-1.001, 4.505, 20.64], [-0.998, 1.174, 20.639], [-5.092, 4.503, 21.011], [-5.093, 1.176, 21.009], [-8.793, 2.838, 21.46], [-8.793, -0.491, 21.463], [-3.262, -0.494, 21.82], [-3.26, 2.842, 21.823], [-6.47, 2.844, 22.573], [-6.466, -0.492, 22.56], [-1.682, 4.505, 23.156], [-1.692, 1.172, 23.159], [-4.508, 4.509, 23.793], [-4.517, 1.185, 23.785]]}, "structure_relaxed_in_r2scan": {"lattice_angstrom": [[0.0, 6.662, 0.0], [-9.616, -3.331, 0.0], [2.267, 3.003, 39.761]], "species": ["As", "As", "Ta", "Ta", "Ta", "Ta", "As", "As", "As", "As", "Ta", "Ta", "Ta", "Ta", "Si", "Si", "Ta", "Si", "Si", "Si", "Si", "Si", "Si", "Si", "Si", "Si", "Si", "Si", "Si", "Si", "Si", "Si", "Si", "Si", "Si", "Si", "Si", "Si", "Si", "Si", "Si", "Si", "Si", "Si", "Si", "Si", "Si", "Si", "Si", "Si", "Si", "Si", "Si", "Si", "Si", "Si", "Si", "Si", "Si", "Si", "Si", "Si", "Si", "Si", "Si", "Si", "Si", "Si", "Si", "Si", "Si", "Si", "Si", "Si", "Si", "Si", "Si", "Si", "Si", "Si", "Si", "Si", "Si", "Si", "Si", "Si", "Si", "Si", "Si", "Si", "Si", "Si", "Si", "Si", "Si", "Si", "Si", "Ta", "Si", "As", "Ta", "Ta", "Ta", "Ta", "As", "As", "As", "As", "Ta", "Ta", "Ta", "Ta", "As", "As", "Ta", "Ta", "As", "As", "Ta", "Ta", "Ta", "Ta", "As", "As", "As", "As", "Ta", "Ta", "Ta", "Ta", "As", "As", "Ta", "Ta"], "cartesian_positions_angstrom": [[-9.552, -1.849, -15.369], [-9.573, 1.496, -15.38], [-4.747, -0.177, -14.821], [-4.749, 3.161, -14.797], [-8.009, 3.15, -13.963], [-8.032, -0.182, -13.952], [-2.356, 3.181, -13.897], [-2.455, -0.135, -13.848], [-6.094, -1.828, -13.364], [-6.054, 1.469, -13.329], [-0.68, 1.454, -12.797], [-0.668, 4.894, -12.794], [-3.752, 4.795, -12.253], [-3.726, 1.657, -12.207], [-7.85, 2.003, -11.563], [-9.096, -0.149, -11.407], [-7.522, -2.141, -11.323], [-2.193, -0.131, -11.194], [-1.96, 3.224, -10.941], [-5.311, 3.164, -10.702], [-9.623, -3.397, -10.595], [-4.574, -0.148, -10.469], [-7.062, 0.189, -10.265], [-1.903, 3.319, -8.462], [-5.721, 3.315, -8.334], [-3.91, -0.03, -8.22], [-0.023, 0.004, -8.231], [-7.665, 0.038, -8.048], [-1.958, 1.133, -7.513], [-3.809, 4.402, -7.491], [-7.664, -2.246, -7.479], [-0.047, 4.43, -7.476], [-5.74, 1.148, -7.382], [-7.693, -2.221, -5.104], [-3.846, 4.442, -5.104], [-5.77, 1.11, -5.104], [0.0, 4.442, -5.104], [-1.923, 1.11, -5.104], [-5.77, -1.11, -4.318], [-1.923, 5.552, -4.318], [-3.846, 2.221, -4.318], [-7.693, 2.221, -4.318], [0.0, 2.221, -4.318], [-5.77, -1.11, -1.963], [-1.923, 5.552, -1.963], [-3.846, 2.221, -1.963], [-7.693, 2.221, -1.963], [0.0, 2.221, -1.963], [-3.846, 0.0, -1.178], [0.0, 6.662, -1.178], [-1.923, 3.331, -1.178], [-5.77, 3.331, -1.178], [-7.693, 0.0, -1.178], [-3.846, 0.0, 1.178], [0.0, 6.662, 1.178], [-1.923, 3.331, 1.178], [-5.77, 3.331, 1.178], [-7.693, 0.0, 1.178], [-1.923, 1.11, 1.963], [-7.693, -2.221, 1.963], [0.0, 4.442, 1.963], [-3.846, 4.442, 1.963], [-5.77, 1.11, 1.963], [-1.923, 1.11, 4.318], [-7.693, -2.221, 4.318], [0.0, 4.442, 4.318], [-3.846, 4.442, 4.318], [-5.77, 1.11, 4.318], [0.0, 2.221, 5.104], [-5.77, -1.11, 5.104], [-7.693, 2.221, 5.104], [-1.923, 5.552, 5.104], [-3.846, 2.221, 5.104], [-1.903, 5.57, 7.449], [-3.853, 2.23, 7.458], [-7.685, 2.183, 7.457], [-5.796, -1.116, 7.461], [-9.613, -1.091, 7.492], [-3.853, -0.012, 8.178], [-9.567, 3.331, 8.231], [-5.793, 3.317, 8.227], [-1.941, 3.366, 8.248], [-7.69, -0.014, 8.353], [-3.874, 0.002, 10.501], [-5.829, 3.317, 10.575], [0.001, 0.038, 10.602], [-2.008, 3.439, 10.61], [-7.682, 0.013, 10.776], [-1.954, 1.169, 11.182], [-3.998, 4.487, 11.407], [-0.051, 4.496, 11.469], [-5.661, 1.138, 11.471], [-7.675, -2.247, 11.574], [-1.435, 1.161, 13.41], [-1.217, 4.303, 13.658], [-4.545, 4.47, 13.747], [-4.673, 1.16, 13.711], [-9.061, 2.789, 13.733], [-7.148, -2.117, 13.993], [-7.247, 1.039, 14.083], [-2.81, -0.519, 14.914], [-2.836, 2.804, 14.926], [-5.866, 2.824, 15.524], [-5.844, -0.526, 15.527], [-0.398, 2.835, 15.918], [-0.437, 6.155, 16.036], [-4.12, 1.152, 16.582], [-4.117, 4.466, 16.6], [-8.115, -2.162, 16.57], [-8.133, 1.166, 16.639], [-1.769, 1.192, 17.454], [-1.763, 4.467, 17.47], [-6.592, 2.84, 18.068], [-6.609, -0.507, 18.056], [-9.369, 2.834, 18.668], [-9.377, -0.509, 18.68], [-2.568, -0.5, 19.269], [-2.581, 2.83, 19.291], [-7.442, -2.17, 19.915], [-7.437, 1.167, 19.911], [-1.026, 4.494, 20.62], [-1.025, 1.162, 20.617], [-5.074, 4.496, 20.95], [-5.078, 1.165, 20.961], [-8.811, 2.825, 21.478], [-8.814, -0.504, 21.48], [-3.249, -0.503, 21.804], [-3.243, 2.83, 21.809], [-6.451, 2.831, 22.532], [-6.454, -0.506, 22.518], [-1.674, 4.495, 23.14], [-1.668, 1.162, 23.143], [-4.505, 4.496, 23.749], [-4.507, 1.165, 23.761]]}}, {"contact_face": "(110)", "contact_strains_percent": [-3.2, -3.4], "area_angstrom2": 89.7, "formula": "As32Si107Ta55", "electron_barrier_eV": 0.37, "hole_barrier_eV": 0.75, "interface_energy_J_per_m2": 1.29, "depth_of_the_deepest_atom_whose_bonding_differs_from_the_bulks_angstrom": 4.0, "k_mesh": [4, 2, 1], "largest_force_eV_per_angstrom": 0.087, "relaxation_settled": true, "thickest_mixed_layer_angstrom": 1.2, "contact_atoms": 87, "contact_atoms_over_3.6_angstrom_from_the_semiconductors": 60, "structure_from_the_learned_potential": {"lattice_angstrom": [[0.0, 6.662, 0.0], [-13.463, -3.331, 0.0], [0.961, -0.024, 39.827]], "species": ["As", "As", "Ta", "Ta", "Ta", "As", "As", "Ta", "As", "As", "As", "As", "Ta", "Ta", "Ta", "Ta", "Ta", "Ta", "Ta", "Ta", "Ta", "Ta", "Ta", "Ta", "Si", "Si", "Si", "Si", "Si", "Si", "Si", "Si", "Si", "Si", "Si", "Si", "Ta", "Si", "Si", "Si", "Si", "Si", "Si", "Si", "Si", "Si", "Si", "Si", "Si", "Si", "Si", "Si", "Si", "Si", "Si", "Si", "Si", "Si", "Si", "Si", "Si", "Si", "Si", "Si", "Si", "Si", "Si", "Si", "Si", "Si", "Si", "Si", "Si", "Si", "Si", "Si", "Si", "Si", "Si", "Si", "Si", "Si", "Si", "Si", "Si", "Si", "Si", "Si", "Si", "Si", "Si", "Si", "Si", "Si", "Si", "Si", "Si", "Si", "Si", "Si", "Si", "Si", "Si", "Si", "Si", "Si", "Si", "Si", "Si", "Si", "Si", "Si", "Si", "Si", "Si", "Si", "Si", "Si", "Si", "Si", "Si", "Ta", "Si", "Si", "Si", "Si", "Si", "Si", "Si", "Ta", "Si", "Si", "Si", "Si", "Ta", "Ta", "Ta", "Ta", "Ta", "Ta", "Ta", "Ta", "Ta", "Ta", "Ta", "Ta", "As", "As", "As", "As", "Ta", "Ta", "As", "As", "Ta", "Ta", "As", "As", "As", "As", "As", "As", "Ta", "Ta", "Ta", "Ta", "As", "As", "As", "As", "Ta", "Ta", "Ta", "Ta", "Ta", "Ta", "Ta", "Ta", "Ta", "Ta", "Ta", "Ta", "As", "As", "As", "As", "Ta", "Ta", "Ta", "Ta", "As", "As", "As", "As"], "cartesian_positions_angstrom": [[-6.382, 0.849, -15.235], [-6.377, 4.258, -15.224], [-11.151, -2.436, -15.135], [-11.143, 0.901, -15.135], [-4.339, 2.54, -15.147], [-13.19, -0.774, -15.078], [-13.165, 2.539, -15.065], [-4.307, -0.794, -15.13], [-9.278, -0.734, -14.498], [-9.31, 2.564, -14.437], [-2.509, 0.894, -14.366], [-2.512, 4.149, -14.346], [-7.004, 2.556, -13.4], [-7.001, -0.764, -13.254], [-0.268, 0.838, -13.079], [-0.268, 4.219, -13.047], [-11.531, -0.732, -12.832], [-4.802, 0.877, -12.829], [-4.819, 4.204, -12.785], [-11.522, 2.56, -12.708], [-9.36, 4.308, -12.403], [-9.332, 0.908, -12.298], [-2.553, 5.831, -12.302], [-2.631, 2.498, -12.147], [-7.09, 3.974, -11.284], [-6.993, 1.23, -11.242], [-0.097, 2.347, -11.066], [-0.043, 6.096, -10.847], [-5.638, -0.773, -10.952], [-11.526, -2.262, -10.815], [-11.611, 0.756, -10.731], [-5.024, 2.526, -10.758], [-1.419, 4.152, -10.507], [-8.215, -0.693, -10.531], [-9.779, 2.689, -10.478], [-3.424, 0.607, -10.427], [-3.783, 4.58, -9.887], [-0.014, -0.011, -8.414], [-11.578, 0.078, -8.36], [-11.577, -2.194, -7.573], [-5.712, 3.334, -8.367], [-9.659, 3.223, -8.2], [-7.762, -0.118, -8.24], [-1.895, 3.423, -8.214], [-3.843, 0.102, -8.18], [-1.871, 1.154, -7.497], [-5.828, 1.123, -7.496], [-7.684, 4.346, -7.473], [0.019, 4.512, -7.437], [-9.652, 1.031, -7.427], [-3.847, 4.466, -7.371], [-7.693, 4.442, -5.104], [-3.846, 4.442, -5.104], [-5.77, 1.11, -5.104], [0.0, 4.442, -5.104], [-1.923, 1.11, -5.104], [-9.616, 1.11, -5.104], [-11.539, -2.221, -5.104], [-5.77, -1.11, -4.318], [-1.923, 5.552, -4.318], [-3.846, 2.221, -4.318], [-11.539, 2.221, -4.318], [0.0, 2.221, -4.318], [-7.693, 2.221, -4.318], [-9.616, -1.11, -4.318], [-5.77, -1.11, -1.963], [-1.923, 5.552, -1.963], [-3.846, 2.221, -1.963], [-11.539, 2.221, -1.963], [0.0, 2.221, -1.963], [-7.693, 2.221, -1.963], [-9.616, -1.11, -1.963], [-3.846, 0.0, -1.178], [0.0, 6.662, -1.178], [-1.923, 3.331, -1.178], [-9.616, 3.331, -1.178], [-11.539, 0.0, -1.178], [-5.77, 3.331, -1.178], [-7.693, 0.0, -1.178], [-3.846, 0.0, 1.178], [0.0, 6.662, 1.178], [-1.923, 3.331, 1.178], [-9.616, 3.331, 1.178], [-11.539, 0.0, 1.178], [-5.77, 3.331, 1.178], [-7.693, 0.0, 1.178], [-1.923, 1.11, 1.963], [-11.539, -2.221, 1.963], [0.0, 4.442, 1.963], [-7.693, 4.442, 1.963], [-9.616, 1.11, 1.963], [-3.846, 4.442, 1.963], [-5.77, 1.11, 1.963], [-1.923, 1.11, 4.318], [-11.539, -2.221, 4.318], [0.0, 4.442, 4.318], [-7.693, 4.442, 4.318], [-9.616, 1.11, 4.318], [-3.846, 4.442, 4.318], [-5.77, 1.11, 4.318], [0.0, 2.221, 5.104], [-9.616, -1.11, 5.104], [-11.539, 2.221, 5.104], [-5.77, -1.11, 5.104], [-7.693, 2.221, 5.104], [-1.923, 5.552, 5.104], [-3.846, 2.221, 5.104], [-5.764, -1.031, 7.446], [-1.986, 5.484, 7.436], [-9.613, -1.155, 7.471], [-0.053, 2.113, 7.48], [-11.506, 2.164, 7.487], [-3.791, 2.202, 7.486], [-7.683, 2.291, 7.443], [-11.582, -0.103, 8.19], [-7.716, 0.083, 8.171], [-0.041, 6.5, 8.202], [-5.721, 3.415, 8.202], [-3.861, -0.015, 8.405], [-1.896, 3.311, 8.348], [-9.6, 3.318, 8.377], [-3.663, 2.618, 10.263], [-12.105, -0.51, 10.451], [-7.635, 0.783, 10.448], [-5.307, 0.698, 10.452], [-0.253, 5.982, 10.498], [-5.907, 4.025, 10.473], [-3.481, 5.71, 10.733], [-10.938, -2.541, 10.847], [-8.616, 3.128, 10.864], [-10.279, 1.052, 11.016], [-1.843, 1.009, 11.083], [-1.711, 4.035, 11.09], [-8.818, -1.051, 11.294], [-6.314, -0.866, 12.26], [-6.268, 2.373, 12.353], [-12.978, -2.402, 12.406], [-12.943, 0.935, 12.38], [-4.076, 4.124, 12.697], [-4.03, 0.791, 12.724], [-10.788, 2.617, 12.94], [-10.806, -0.71, 12.949], [-8.587, 0.881, 13.188], [-1.847, 5.85, 13.121], [-1.835, 2.531, 13.158], [-8.591, 4.212, 13.429], [-6.271, 4.134, 14.405], [-6.304, 0.785, 14.45], [-13.094, 2.583, 14.503], [-13.092, -0.754, 14.517], [-4.461, -0.841, 15.112], [-4.45, 2.478, 15.106], [-2.43, 0.832, 15.092], [-2.447, 4.179, 15.093], [-11.256, 0.901, 15.241], [-11.228, -2.434, 15.244], [-9.19, 2.506, 15.259], [-9.201, -0.736, 15.264], [-5.544, 2.514, 17.502], [-12.306, 0.869, 17.615], [-5.543, -0.813, 17.509], [-12.293, -2.462, 17.616], [-3.501, 0.848, 17.509], [-10.271, -0.787, 17.637], [-3.502, 4.181, 17.514], [-10.271, 2.533, 17.638], [-8.421, 0.868, 18.314], [-1.67, 2.518, 18.249], [-8.426, 4.198, 18.312], [-1.67, 5.848, 18.249], [-6.115, 0.856, 19.455], [-12.874, -0.8, 19.541], [-6.115, 4.184, 19.453], [-12.874, 2.532, 19.541], [-3.937, -0.808, 19.887], [-10.689, -2.459, 19.981], [-3.937, 2.524, 19.883], [-10.69, 0.873, 19.978], [-1.761, 0.856, 20.342], [-8.496, -0.8, 20.393], [-1.762, 4.19, 20.342], [-8.497, 2.534, 20.395], [-12.966, -2.468, 21.627], [-6.195, -0.81, 21.549], [-12.965, 0.868, 21.624], [-6.191, 2.523, 21.55], [-4.344, 0.852, 22.243], [-11.125, -0.797, 22.338], [-4.344, 4.19, 22.246], [-11.117, 2.532, 22.333], [-2.317, 5.853, 22.292], [-9.074, 4.202, 22.327], [-2.328, 2.522, 22.281], [-9.074, 0.863, 22.321]]}, "structure_relaxed_in_r2scan": {"lattice_angstrom": [[0.0, 6.662, 0.0], [-13.463, -3.331, 0.0], [0.863, 0.039, 39.786]], "species": ["As", "As", "Ta", "Ta", "Ta", "As", "As", "Ta", "As", "As", "As", "As", "Ta", "Ta", "Ta", "Ta", "Ta", "Ta", "Ta", "Ta", "Ta", "Ta", "Ta", "Ta", "Si", "Si", "Si", "Si", "Si", "Si", "Si", "Si", "Si", "Si", "Si", "Si", "Ta", "Si", "Si", "Si", "Si", "Si", "Si", "Si", "Si", "Si", "Si", "Si", "Si", "Si", "Si", "Si", "Si", "Si", "Si", "Si", "Si", "Si", "Si", "Si", "Si", "Si", "Si", "Si", "Si", "Si", "Si", "Si", "Si", "Si", "Si", "Si", "Si", "Si", "Si", "Si", "Si", "Si", "Si", "Si", "Si", "Si", "Si", "Si", "Si", "Si", "Si", "Si", "Si", "Si", "Si", "Si", "Si", "Si", "Si", "Si", "Si", "Si", "Si", "Si", "Si", "Si", "Si", "Si", "Si", "Si", "Si", "Si", "Si", "Si", "Si", "Si", "Si", "Si", "Si", "Si", "Si", "Si", "Si", "Si", "Si", "Ta", "Si", "Si", "Si", "Si", "Si", "Si", "Si", "Ta", "Si", "Si", "Si", "Si", "Ta", "Ta", "Ta", "Ta", "Ta", "Ta", "Ta", "Ta", "Ta", "Ta", "Ta", "Ta", "As", "As", "As", "As", "Ta", "Ta", "As", "As", "Ta", "Ta", "As", "As", "As", "As", "As", "As", "Ta", "Ta", "Ta", "Ta", "As", "As", "As", "As", "Ta", "Ta", "Ta", "Ta", "Ta", "Ta", "Ta", "Ta", "Ta", "Ta", "Ta", "Ta", "As", "As", "As", "As", "Ta", "Ta", "Ta", "Ta", "As", "As", "As", "As"], "cartesian_positions_angstrom": [[-6.34, 0.817, -15.134], [-6.318, 4.201, -15.131], [-11.087, -2.474, -15.114], [-11.074, 0.867, -15.117], [-4.306, 2.496, -15.118], [-13.125, -0.806, -15.041], [-13.094, 2.503, -15.043], [-4.275, -0.833, -15.1], [-9.202, -0.771, -14.474], [-9.202, 2.543, -14.442], [-2.43, 0.828, -14.39], [-2.444, 4.104, -14.388], [-6.95, 2.543, -13.243], [-6.966, -0.799, -13.127], [-0.194, 0.801, -13.062], [-0.2, 4.158, -13.018], [-11.454, -0.763, -12.8], [-4.73, 0.817, -12.802], [-4.734, 4.154, -12.719], [-11.463, 2.531, -12.714], [-9.289, 4.26, -12.379], [-9.264, 0.911, -12.274], [-2.468, 5.761, -12.309], [-2.521, 2.44, -12.207], [-7.087, 3.878, -11.04], [-6.886, 1.219, -11.082], [-0.022, 2.263, -11.02], [0.015, 6.048, -10.84], [-5.604, -0.823, -10.898], [-11.432, -2.292, -10.769], [-11.557, 0.768, -10.703], [-4.746, 2.394, -10.751], [-1.355, 4.056, -10.464], [-8.24, -0.707, -10.518], [-9.729, 2.649, -10.405], [-3.242, 0.53, -10.416], [-3.752, 4.531, -9.873], [0.008, -0.01, -8.422], [-11.588, 0.065, -8.354], [-11.578, -2.2, -7.553], [-5.866, 3.328, -8.607], [-9.642, 3.236, -8.145], [-7.779, -0.117, -8.24], [-1.897, 3.45, -8.139], [-3.858, 0.12, -8.17], [-1.869, 1.153, -7.492], [-5.86, 1.156, -7.534], [-7.672, 4.368, -7.453], [0.028, 4.518, -7.424], [-9.666, 1.028, -7.418], [-3.886, 4.481, -7.378], [-7.693, 4.442, -5.104], [-3.846, 4.442, -5.104], [-5.77, 1.11, -5.104], [0.0, 4.442, -5.104], [-1.923, 1.11, -5.104], [-9.616, 1.11, -5.104], [-11.539, -2.221, -5.104], [-5.77, -1.11, -4.318], [-1.923, 5.552, -4.318], [-3.846, 2.221, -4.318], [-11.539, 2.221, -4.318], [0.0, 2.221, -4.318], [-7.693, 2.221, -4.318], [-9.616, -1.11, -4.318], [-5.77, -1.11, -1.963], [-1.923, 5.552, -1.963], [-3.846, 2.221, -1.963], [-11.539, 2.221, -1.963], [0.0, 2.221, -1.963], [-7.693, 2.221, -1.963], [-9.616, -1.11, -1.963], [-3.846, 0.0, -1.178], [0.0, 6.662, -1.178], [-1.923, 3.331, -1.178], [-9.616, 3.331, -1.178], [-11.539, 0.0, -1.178], [-5.77, 3.331, -1.178], [-7.693, 0.0, -1.178], [-3.846, 0.0, 1.178], [0.0, 6.662, 1.178], [-1.923, 3.331, 1.178], [-9.616, 3.331, 1.178], [-11.539, 0.0, 1.178], [-5.77, 3.331, 1.178], [-7.693, 0.0, 1.178], [-1.923, 1.11, 1.963], [-11.539, -2.221, 1.963], [0.0, 4.442, 1.963], [-7.693, 4.442, 1.963], [-9.616, 1.11, 1.963], [-3.846, 4.442, 1.963], [-5.77, 1.11, 1.963], [-1.923, 1.11, 4.318], [-11.539, -2.221, 4.318], [0.0, 4.442, 4.318], [-7.693, 4.442, 4.318], [-9.616, 1.11, 4.318], [-3.846, 4.442, 4.318], [-5.77, 1.11, 4.318], [0.0, 2.221, 5.104], [-9.616, -1.11, 5.104], [-11.539, 2.221, 5.104], [-5.77, -1.11, 5.104], [-7.693, 2.221, 5.104], [-1.923, 5.552, 5.104], [-3.846, 2.221, 5.104], [-5.738, -1.026, 7.461], [-1.953, 5.516, 7.439], [-9.578, -1.16, 7.469], [-0.036, 2.147, 7.489], [-11.471, 2.187, 7.491], [-3.747, 2.24, 7.476], [-7.661, 2.27, 7.419], [-11.541, -0.097, 8.192], [-7.691, 0.079, 8.212], [-0.013, 6.525, 8.232], [-5.719, 3.403, 8.227], [-3.821, -0.006, 8.424], [-1.875, 3.344, 8.386], [-9.544, 3.312, 8.35], [-3.796, 2.435, 10.197], [-12.092, -0.42, 10.457], [-7.743, 0.831, 10.5], [-5.426, 0.563, 10.466], [-0.349, 5.989, 10.529], [-5.89, 4.051, 10.472], [-3.216, 5.926, 10.721], [-10.945, -2.455, 10.943], [-8.666, 3.191, 10.854], [-10.3, 1.112, 11.049], [-1.793, 1.15, 11.117], [-1.781, 4.006, 10.98], [-8.934, -1.018, 11.314], [-6.442, -0.848, 12.294], [-6.345, 2.388, 12.351], [-13.024, -2.362, 12.42], [-13.029, 0.966, 12.382], [-4.134, 4.186, 12.6], [-4.086, 0.831, 12.713], [-10.859, 2.641, 12.978], [-10.882, -0.657, 12.998], [-8.65, 0.903, 13.222], [-1.88, 5.899, 13.114], [-1.91, 2.617, 13.155], [-8.672, 4.229, 13.418], [-6.339, 4.143, 14.404], [-6.366, 0.824, 14.474], [-13.169, 2.62, 14.537], [-13.18, -0.711, 14.543], [-4.518, -0.805, 15.094], [-4.496, 2.525, 15.098], [-2.486, 0.868, 15.093], [-2.505, 4.228, 15.092], [-11.307, 0.926, 15.278], [-11.301, -2.409, 15.275], [-9.229, 2.553, 15.281], [-9.24, -0.717, 15.278], [-5.61, 2.54, 17.503], [-12.382, 0.89, 17.64], [-5.615, -0.79, 17.506], [-12.371, -2.437, 17.638], [-3.57, 0.874, 17.498], [-10.351, -0.764, 17.63], [-3.579, 4.208, 17.508], [-10.353, 2.553, 17.633], [-8.472, 0.894, 18.281], [-1.717, 2.547, 18.224], [-8.478, 4.226, 18.275], [-1.71, 5.87, 18.217], [-6.195, 0.882, 19.473], [-12.96, -0.774, 19.567], [-6.198, 4.212, 19.477], [-12.96, 2.555, 19.57], [-3.999, -0.788, 19.882], [-10.748, -2.44, 19.977], [-4.0, 2.541, 19.885], [-10.751, 0.891, 19.979], [-1.807, 0.876, 20.314], [-8.531, -0.78, 20.36], [-1.813, 4.211, 20.324], [-8.53, 2.557, 20.355], [-13.035, -2.441, 21.647], [-6.268, -0.79, 21.576], [-13.037, 0.887, 21.651], [-6.27, 2.546, 21.578], [-4.414, 0.876, 22.266], [-11.161, -0.772, 22.337], [-4.407, 4.209, 22.26], [-11.159, 2.561, 22.328], [-2.384, 5.88, 22.273], [-9.111, 4.222, 22.302], [-2.388, 2.538, 22.269], [-9.113, 0.892, 22.298]]}}], "notes_on_the_results": {"notes": ["the search could add or remove atoms at the chemical potentials given, as if from a reservoir, and the interface energy includes what that gained; had the two crystals been their only source, with pure elements left over, the same cells would give 1.79 J/m², or less if those elements reacted in turn"]}, "run_times": ["structure search with the learned potential PET-MAD, 2 runs (134 to 194 atoms): 543 to 917 s each on 16 vCPUs (AMD EPYC, Intel Xeon).", "r²SCAN relaxation in our DFT code, 2 runs (134 to 194 atoms): 111 to 501 s each on 16 vCPUs (AMD EPYC, Intel Xeon).", "r²SCAN single point in our DFT code (134 atoms): 364 s on 16 vCPUs (AMD EPYC).", "r²SCAN single point in our DFT code (194 atoms): 197 s on 16 vCPUs (Intel Xeon)."]}